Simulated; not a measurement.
{"formula": "NiBi", "space_group": "Cmcm", "property": "surface energy and work function", "of": {"face": "(1 1 0)", "termination": "Bi, with Ni at 1.00 Å beneath it as cut"}, "method": {"name": "r²SCAN on a slab", "program": "dft", "known_error": "In our r²SCAN tests, work functions were 0.2 eV too low on average and up to 0.7 (37 faces of 16 crystals), and five elements' mean surface energies within 21% of measurement; compounds' are untested."}, "notes": ["The slab has no spin, so any moment that Ni would take up at the face is left out.", "The surface stress is rough: in our test on one face of a metal, it went from 0.8 to 1.9 N/m with the mesh and the thickness.", "The cut breaks 28.0 Ni–Bi (2.81 to 2.84 Å) bonds per nm², for the two new faces together.", "The slab is bare and stoichiometric. A learned potential (PET-OMat) chose its cut and starting positions, from which r²SCAN relaxed it. A reconstruction may have been missed, and no other thickness was tried.", "The values leave out spin–orbit coupling."], "caution": "The crystal's structure or ground state is in some doubt; see the notes after the results.", "values": {"surface_energy_J_per_m2": 0.58, "work_function_eV": 4.04, "tensile_surface_stress_averaged_over_directions_N_per_m": -1.2, "outer_atoms_move_out_from_slab_middle_A": {"Bi": -0.04}}, "structure": {"cell": {"a": 3.721, "b": 10, "c": 4.016}, "sites": [["Ni", "4c", 0, 0.0758, 0.25], ["Bi", "4c", 0, 0.3611, 0.25]], "relaxed_in": "r²SCAN", "starting_structure": "a calculated one from the Materials Cloud three-dimensional crystals database, as copied in the data set Massive Atomic Diversity", "slab": {"atoms": 20, "thickness_A": 17.4, "surface_cell": {"a": 4.02, "b": 5.33, "gamma": 90.0}}}, "ground_state": {"method": "r²SCAN", "program": "dft", "energy_above_hull_meV_per_atom": 139, "magnetic_order": "none"}, "notes_on_the_results": {"notes": ["Relaxing forms new Ni–Ni bonds of 2.79 Å.", "The remaining notes are on the crystal's structure and ground state.", "Another structure of this formula, one from the Materials Project in space group P6_3/mmc, lies 115 meV per atom below the crystal."]}, "run_times": {"this_property": ["The learned potential PET-OMat, first guess at the structure, which DFT may not use (4 atoms): 8 s on 4 vCPUs (Intel Xeon).", "The learned potential PET-OMat, screening and relaxations of candidate slabs, 3 runs (at most 112 atoms): from 26 s (1 face) to 2.1 min (13 faces) on 16 vCPUs, summing to 3.0 min.", "r²SCAN relaxation in a fixed cell, 4 runs (cell with vacuum): from 14 s (12 atoms, 90 k-points, 4 steps) to 99 s (32 atoms, 35 k-points, 5 steps) on 16 vCPUs (Intel Xeon), summing to 3.0 min.", "r²SCAN single point, 5 runs: from 11 s (12 atoms, 210 k-points, cell with vacuum) to 3.8 min (32 atoms, 88 k-points, cell with vacuum) on 16 vCPUs (Intel Xeon), summing to 5.3 min.", "r²SCAN single point, 3 runs (4 atoms): from 37 s (2,730 k-points) to 43 s (3,825 k-points) on 4 vCPUs (Intel Xeon), summing to 2.0 min.", "Together these used 3.2 vCPU-hours.", "These runs were for 4 cuts of its faces together."]}}